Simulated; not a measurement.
{"formula": "Ca3Zr2O7", "space_group": "Cmcm", "property": "Bader charges", "method": {"name": "r²SCAN, with Bader's analysis of the density", "program": "our DFT code", "known_error": "In our tests on over 100 crystals, our DFT code's and VASP's mean charges of an element differed by 0.01 e in the median, and by about 0.3 e at most, in perchlorates, where our DFT code's match a calculation with all the electrons."}, "notes": ["A Bader charge is not an oxidation state: in a salt it's usually smaller, and in an alloy it also counts how the atoms share the space.", "Our own script averages the atoms' charges, and gives any maximum of the density on a bond between two like atoms of a non-metal or metalloid to those atoms.", "The remaining notes are on the crystal's structure and ground state.", "The gap in r²SCAN is typically 20 to 30% too narrow, by our tests."], "caution": "The crystal's structure or ground state is in some doubt; see the notes after the results.", "values": {"mean_charges_e": {"Ca": 1.59, "Zr": 2.64, "O": -1.44}, "mean_basin_volumes_Å3": {"Ca": 12.6, "Zr": 9.9, "O": 15.2}}, "structure": {"cell": {"a": 19.847, "b": 5.753, "c": 5.738}, "sites": [["Ca", "4c", 0, 0.2217, 0.25], ["Ca", "8g", 0.1923, 0.2435, 0.25], ["Zr", "8g", 0.1014, 0.745, 0.25], ["O", "4c", 0, 0.6296, 0.25], ["O", "8e", 0.0763, 0, 0], ["O", "8e", 0.3726, 0, 0], ["O", "8g", 0.2008, 0.8529, 0.25]], "relaxed_in": "r²SCAN", "starting_structure": "a calculated one from the Materials Project"}, "ground_state": {"method": "r²SCAN", "program": "our DFT code", "energy_above_hull_meV_per_atom": 61, "magnetic_order": "none"}, "notes_on_the_results": {"notes": ["The remaining notes are on the crystal's structure and ground state.", "Another structure of this formula, one built by analogy in space group Cmc2_1, lies 37 meV per atom below the crystal."]}, "run_times": {"this_property": ["Our DFT code, r²SCAN single point with Bader charges (24 atoms, 128 k-points): 10 s on 16 vCPUs (AMD EPYC)."]}}